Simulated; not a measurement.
{"formula": "Y8PtCu2", "space_group": "C2/m", "property": "magnetic moments under pressure", "method": {"name": "r²SCAN, from cells of slightly less and more volume with the shape and atoms relaxed, at 0 K", "program": "dft", "known_error": "In our tests of r²SCAN on three strongly magnetic metals, the net moment's fall with pressure was within 12% of the measured one in two of them, but three times too small in YFe₂, and in 29 crystals whose d ln m/d ln V was 1 or more, another meta-GGA found no magnetic order in half, and typically differed by a factor of two in the rest."}, "notes": ["The values leave out spin–orbit coupling."], "caution": "The crystal's structure or ground state is in some doubt; see the notes after the results.", "structure": {"cell": {"a": 17.489, "b": 5.111, "c": 6.691, "beta": 105.69}, "sites": [["Y", "4i", 0.0893, 0, 0.4411], ["Y", "4i", 0.1686, 0, 0.9787], ["Y", "4i", 0.2986, 0, 0.6649], ["Y", "4i", 0.4645, 0, 0.2087], ["Pt", "2a", 0, 0, 0], ["Cu", "4i", 0.3137, 0, 0.2691]], "relaxed_in": "r²SCAN", "starting_structure": "a calculated one from the Alexandria database"}, "values": {"log_moment_slope_with_log_volume": 2.4, "hydrostatic_bulk_modulus_GPa": 54.6}, "ground_state": {"method": "r²SCAN", "program": "dft", "energy_above_hull_meV_per_atom": 48, "magnetic_order": "ferromagnetic", "kind_of_order_is_decided_in_this_method": false}, "notes_on_the_results": {"notes": ["With 2% less and more volume (steps of 0.02 in ln V), and the shape and atoms relaxed, in the same magnetic order, the pressure changes by +1.13 and −1.05 GPa, which is a bulk modulus of 54.6 GPa. Each 1% of volume changes a by 0.34%, b by 0.31% and c by 0.22%, and the angles too.", "The integral of the spin density's size, which is 0.09 μB per atom, changes by −5.50% when squeezed and by +4.11% when stretched, so d ln m/d ln V is 2.40. The net moment changes by −0.032 and +0.019 μB per formula unit.", "The remaining notes are on the crystal's structure and ground state.", "The magnetic order is undecided, since the lowest states are too close to rank with confidence. DFT often gives a metal weak moments that the real one lacks, so this one's may not be real."]}, "run_times": {"this_property": ["r²SCAN relaxation in a fixed cell, 7 runs (11 atoms, 320 k-points, spin-polarised): from 91 s (2 steps) to 4.3 min (4 steps) on 16 vCPUs (Intel Xeon), summing to 21 min."]}}